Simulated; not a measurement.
{"subject": "A step of wet etching: the Si–H bond of SiH(SiH₃)₂–H, attacked in water by HF, with 3 further water molecules", "context": "The cluster is a free molecule that stands for one site of silicon, with no lattice to hold it. The etchant is met in dilute HF. Clusters and etchants are crossed systematically, so this needn't be a workable etch, and one step's rate isn't a film's etch rate.", "cluster_smiles": "[SiH3][SiH:1]([SiH3])[H:2]", "etchant_smiles": "[FH:3]", "numbered_atoms": "1 is the centre, 2 leaves it, and 3 or an atom like it attacks. Protons on N, O, S and halogens are free to move, so the names are of the starting forms.", "total_charge": 0, "method": {"search": "A learned potential (OrbMol-v2), with a correction for the solvent that we fitted to DFT, searched at random for the complexes, intermediates and saddles, with protons passing directly or by way of the other molecules. It kept only paths on which the named etchant breaks the named bond, though a water may bind the centre too, and which leave the cluster's other bonds whole. So an attack by another of the molecules, on another bond or on a capping group may be faster. Most of that search ran on a quicker network that we taught to copy the potential, which then refined the lowest. All structures are closed shells, so no path by way of radicals, or of the solid's own electrons and holes, was searched.", "structures_and_vibrations": "B3LYP-D4 in PySCF, in a C-PCM continuum of water with SMD's radii (but at least 2 Å for metals), then converged the lowest candidates, followed each saddle downhill to both its ends by relaxations in short steps, and gave the vibrations, by differences of its forces. Its basis is def2-SVP on H to F, and def2-TZVP on heavier atoms without the main groups' f functions, with diffuse functions on N, chalcogens and halogens. Every structure, vibration and energy here is from DFT or beyond. ", "energies": "Final energies are single points by PySCF, in the def2-TZVPD basis with density fitting, in SMD's continuum of water at 25 °C, with SMD18's radii for Br and I and at least 2 Å for each metal. Elements past Kr have def2's scalar-relativistic core potentials, and there is no other relativity, no spin–orbit coupling and no counterpoise correction. The second continuum is C-PCM, with 1.2 times the van der Waals radii (1.32 Å for H, and at least 2.4 Å for metals) and no surface tensions. The values in a vacuum are on the same structures. There most ions with two or more negative charges don't bind their last electrons, which only the basis holds in. CCSD(T) is a composite estimate of its basis limit in a vacuum, with ωB97M-V's solvation energy added: Hartree–Fock in quadruple zeta, MP2's correlation extrapolated from triple and quadruple zeta (both by PySCF), and Psi4's DLPNO-CCSD(T) less its local MP2 in triple zeta, with its normal cut-offs, but for a tight one on pairs and looser ones on triples. The bases are jun-cc-pV(n+d)Z for H, B to F and Al to Cl, cc-pwCVnZ for the d block, and aug-cc-pwCVnZ less its highest diffuse shell for the heavier p block, with core potentials from Cu on. The d block's outer cores and the heavier p block's d shells are correlated, and other cores are frozen. On 14 small reactions of ours, the local approximation was 0.014 eV (0.6% of their mean size) from canonical CCSD(T) on average, and at most 0.04 eV (3%), and bound every complex a little too weakly.", "charges_and_bond_orders": "Charges, Wiberg's bond orders (both in intrinsic atomic orbitals) and frontier levels are ωB97M-V's in SMD. Atoms are numbered by their lines in that point's own structure, and angles are in degrees.", "free_energies": "A free energy adds to each method's energy the zero-point and thermal terms of a rigid rotor and harmonic oscillator, with Grimme's free-rotor entropy for soft modes, at 1 mol/L. Each state is the lowest arrangement that was found for it, with no symmetry number or entropy of conformers, so values are for one bond. Changes of conformer and of hydrogen bonds, the moves of protons away from an intermediate's centre or within the reactants' and products' complexes, and a metal's uptake of water are all taken to be fast.", "barriers_and_rates": "The barrier is the largest rise in free energy along the path, from the separate reactants, their complex, or any intermediate that is reached before that rise's top. B3LYP-D4, with estimated thermal terms, judges which minima off the path are so reached. But where such a minimum seemed deep enough to raise the barrier, and its way in lay within about 30 kJ/mol of that top, ωB97M-V at 25 °C settles it for all methods. Every method's barrier is along the path that is lowest by ωB97M-V, which needn't be its own lowest. Rates are Eyring's, with no tunnelling or recrossing. The continuum is that of pure water at 25 °C at every temperature, which is a rough stand-in for a hot or concentrated bath, and its own entropy is counted in the energy. Bringing molecules together costs a gas's entropy here, so a barrier from the separate reactants probably grows too fast with temperature, by roughly 15 kJ/mol in 100 K, and these rates give no reliable activation energy."}, "known_errors": "These calculations missed their check against measurements, in every method. On 31 measured rates of molecules in water, ωB97M-V's barriers are 13 kJ/mol (17%) off on average, which is over a hundredfold in rate. It orders 49 of 53 clearly different pairs of molecules' rates rightly, but its differences are about as far off as the measured ones are large. Against 19 etch rates of Si, Ge and their compounds, each taken as one site's barrier, it's 27 kJ/mol (30%) off, and orders only 16 of 21 clear pairs rightly, so it doesn't predict selectivities. Its 22 activation energies are 30 kJ/mol (51%) too low on average. No molecule tested an oxidation, fluoride's attack on Si, or any bond of Si or Ge but Si–O, and nothing tested HfO₂, ZrO₂, a low-k film or any III–V compound but AlN. For Si–Si and Si–H bonds, ωB97M-V's barriers are 4 kJ/mol (5%) off on average against five etch rates of silicon, in baths with no oxidant. In our own tests, three new searches in place of the one, with an earlier and less thorough way of following them up, moved 102 barriers by 4 kJ/mol (6%) on average, 13 of them by over 10, and by at most 26. Converging and vibrating the structures again in a triple-zeta basis on every atom moved 21 smaller cases' barriers by 1.2 kJ/mol (1.4%) on average, and by at most 4. The forces leave out the grid's response. Adding it, on a finer grid, moved 34 structures' free energies by 0.3 kJ/mol on average (0.4% of a typical barrier), and by at most 3.", "separate_reactants": {"about": "The zero of every level is the cluster alone at 1 mol/L, and the etchant together with its waters at 1 mol/L, each in the continuum.", "cluster": {"centre": "Si2", "centre's_charge": 0.2, "centre's_neighbours": [{"atoms": "Si2–H7", "group": "H, which leaves", "length_ang": 1.489, "bond_order": 0.96, "charge": -0.11}, {"atoms": "Si2–Si1", "group": "SiH₃", "length_ang": 2.347, "bond_order": 1.01, "charge": 0.4, "angle_from_the_leaving_atom": 110}, {"atoms": "Si2–Si3", "group": "SiH₃", "length_ang": 2.348, "bond_order": 1.01, "charge": 0.4, "angle_from_the_leaving_atom": 110}, {"atoms": "Si2–H8", "group": "H", "length_ang": 1.489, "bond_order": 0.96, "charge": -0.11, "angle_from_the_leaving_atom": 108}], "highest_filled_eV": -9.796, "lowest_empty_eV": 1.121}, "etchant_with_its_waters": {"molecules": "HF + 3 H₂O", "highest_filled_eV": -11.694}}, "mechanism": "associative: the centre takes a new group, and the bond breaks afterwards", "lowest_path_found": [{"point": "the reactants' complex", "molecules": "Si₃H₈ + HF + 3 H₂O", "free_energy_at_25_C_kJ_per_mol": {"ωB97M-V": 29.4, "PBE0-D3(BJ)": 28.6, "r²SCAN-D4": 29.1, "LC-ωPBE-D3(BJ)": 28.2, "CCSD(T)": 32.0, "ωB97M-V in C-PCM": 36.0}, "energy_without_thermal_terms_by_ωB97M-V_kJ_per_mol": -18.0, "centre": "Si2", "centre's_charge": 0.19, "centre's_neighbours": [{"atoms": "Si2–H4", "group": "H, which leaves", "length_ang": 1.49, "bond_order": 0.96, "charge": -0.11}, {"atoms": "Si2–Si1", "group": "SiH₃", "length_ang": 2.348, "bond_order": 1.01, "charge": 0.4, "angle_from_the_leaving_atom": 109}, {"atoms": "Si2–Si3", "group": "SiH₃", "length_ang": 2.347, "bond_order": 1.01, "charge": 0.39, "angle_from_the_leaving_atom": 109}, {"atoms": "Si2–H12", "group": "H", "length_ang": 1.485, "bond_order": 0.96, "charge": -0.11, "angle_from_the_leaving_atom": 108}]}, {"point": "saddle 1", "what": "Between the two ends of its descents, Si2–F5 forms, H17 moves from O8 to O6 and H22 moves from F5 to O8.", "unstable_mode_per_cm": "240i", "that_mode_mostly_changes": ["O8–H17", "O6–H17"], "free_energy_at_25_C_kJ_per_mol": {"ωB97M-V": 85.8, "PBE0-D3(BJ)": 84.1, "r²SCAN-D4": 80.8, "LC-ωPBE-D3(BJ)": 89.0, "CCSD(T)": 101.6, "ωB97M-V in C-PCM": 98.0}, "energy_without_thermal_terms_by_ωB97M-V_kJ_per_mol": 41.2, "centre": "Si2", "centre's_charge": 0.45, "centre's_neighbours": [{"atoms": "Si2–H4", "group": "H, which leaves", "length_ang": 1.49, "bond_order": 0.91, "charge": -0.16}, {"atoms": "Si2–Si1", "group": "SiH₃", "length_ang": 2.341, "bond_order": 0.98, "charge": 0.36, "angle_from_the_leaving_atom": 120}, {"atoms": "Si2–Si3", "group": "SiH₃", "length_ang": 2.444, "bond_order": 0.85, "charge": 0.22, "angle_from_the_leaving_atom": 93}, {"atoms": "Si2–F5", "group": "F", "length_ang": 1.976, "bond_order": 0.24, "charge": -0.68, "hydrogen_bonds_accepted": 1, "angle_from_the_leaving_atom": 85}, {"atoms": "Si2–H12", "group": "H", "length_ang": 1.49, "bond_order": 0.91, "charge": -0.16, "angle_from_the_leaving_atom": 120}], "other_changing_bonds": [{"atoms": "F5–H22", "length_ang": 1.505, "bond_order": 0.16}, {"atoms": "O6–H17", "length_ang": 1.144, "bond_order": 0.48}, {"atoms": "O8–H17", "length_ang": 1.283, "bond_order": 0.35}]}, {"point": "intermediate 1", "what": "an adduct", "molecules": "Si₃H₈F⁻ + H₃O⁺ + 2 H₂O", "free_energy_at_25_C_kJ_per_mol": {"ωB97M-V": 85.6, "PBE0-D3(BJ)": 84.2, "r²SCAN-D4": 81.2, "LC-ωPBE-D3(BJ)": 89.3, "CCSD(T)": 101.8, "ωB97M-V in C-PCM": 99.0}, "energy_without_thermal_terms_by_ωB97M-V_kJ_per_mol": 39.2, "centre": "Si2", "centre's_charge": 0.47, "centre's_neighbours": [{"atoms": "Si2–H4", "group": "H, which leaves", "length_ang": 1.491, "bond_order": 0.91, "charge": -0.17}, {"atoms": "Si2–Si1", "group": "SiH₃", "length_ang": 2.342, "bond_order": 0.98, "charge": 0.35, "angle_from_the_leaving_atom": 120}, {"atoms": "Si2–Si3", "group": "SiH₃", "length_ang": 2.451, "bond_order": 0.84, "charge": 0.21, "angle_from_the_leaving_atom": 92}, {"atoms": "Si2–F5", "group": "F", "length_ang": 1.945, "bond_order": 0.25, "charge": -0.68, "hydrogen_bonds_accepted": 1, "angle_from_the_leaving_atom": 86}, {"atoms": "Si2–H12", "group": "H", "length_ang": 1.491, "bond_order": 0.91, "charge": -0.17, "angle_from_the_leaving_atom": 120}]}, {"point": "saddle 2", "what": "Between the two ends of its descents, Si2–H4 breaks and H22 moves from O8 to H4.", "unstable_mode_per_cm": "606i", "that_mode_mostly_changes": ["H4–H22", "O8–H22"], "free_energy_at_25_C_kJ_per_mol": {"ωB97M-V": 81.8, "PBE0-D3(BJ)": 76.0, "r²SCAN-D4": 70.7, "LC-ωPBE-D3(BJ)": 83.6, "CCSD(T)": 94.1, "ωB97M-V in C-PCM": 91.9}, "energy_without_thermal_terms_by_ωB97M-V_kJ_per_mol": 44.6, "note": "By ωB97M-V, with the thermal terms, it lies under a neighbouring minimum, and so is no barrier from that side.", "centre": "Si2", "centre's_charge": 0.6, "centre's_neighbours": [{"atoms": "Si2–H4", "group": "H, which leaves", "length_ang": 1.824, "bond_order": 0.39, "charge": -0.31}, {"atoms": "Si2–Si1", "group": "SiH₃", "length_ang": 2.338, "bond_order": 0.97, "charge": 0.36, "angle_from_the_leaving_atom": 78}, {"atoms": "Si2–Si3", "group": "SiH₃", "length_ang": 2.339, "bond_order": 0.97, "charge": 0.36, "angle_from_the_leaving_atom": 79}, {"atoms": "Si2–F5", "group": "F", "length_ang": 1.727, "bond_order": 0.43, "charge": -0.67, "hydrogen_bonds_accepted": 0, "angle_from_the_leaving_atom": 179}, {"atoms": "Si2–H12", "group": "H", "length_ang": 1.486, "bond_order": 0.91, "charge": -0.16, "angle_from_the_leaving_atom": 86}], "other_changing_bonds": [{"atoms": "H4–H22", "length_ang": 1.112, "bond_order": 0.3}, {"atoms": "O8–H22", "length_ang": 1.133, "bond_order": 0.51}], "other_imaginary_modes_counted_as_real_per_cm": ["16i"]}, {"point": "the products' complex", "molecules": "Si₃H₇F + H₂ + 3 H₂O", "free_energy_at_25_C_kJ_per_mol": {"ωB97M-V": -31.8, "PBE0-D3(BJ)": -12.9, "r²SCAN-D4": -22.5, "LC-ωPBE-D3(BJ)": -24.6, "CCSD(T)": -26.7, "ωB97M-V in C-PCM": -32.4}, "energy_without_thermal_terms_by_ωB97M-V_kJ_per_mol": -59.8, "centre": "Si2", "centre's_charge": 0.72, "centre's_neighbours": [{"atoms": "Si2–H4", "group": "H₂, which leaves", "length_ang": 3.494, "bond_order": 0, "charge": 0.01}, {"atoms": "Si2–Si1", "group": "SiH₃", "length_ang": 2.348, "bond_order": 0.97, "charge": 0.36}, {"atoms": "Si2–Si3", "group": "SiH₃", "length_ang": 2.347, "bond_order": 0.97, "charge": 0.38}, {"atoms": "Si2–F5", "group": "F", "length_ang": 1.672, "bond_order": 0.54, "charge": -0.62, "hydrogen_bonds_accepted": 0}, {"atoms": "Si2–H12", "group": "H", "length_ang": 1.482, "bond_order": 0.92, "charge": -0.15}]}], "barrier": {"at_25_C_kJ_per_mol": {"ωB97M-V": 85.8, "PBE0-D3(BJ)": 84.2, "r²SCAN-D4": 81.2, "LC-ωPBE-D3(BJ)": 89.3, "CCSD(T)": 101.8, "ωB97M-V in C-PCM": 99.0}, "range_over_the_methods_kJ_per_mol": 20.6, "that_range_as_percent_of_ωB97M-V's_barrier": 24, "by_ωB97M-V_it_runs": "from the separate reactants to saddle 1", "its_parts_by_ωB97M-V_kJ_per_mol": {"energy_in_a_vacuum": 97.2, "the_continuum": -56.0, "zero_point_energy": -1.5, "thermal_enthalpy": 1.5, "minus_T_times_entropy": 44.5}, "the_same_rise_by_the_structures'_B3LYP-D4_kJ_per_mol": 98.0}, "rates": [{"celsius": 25, "barrier_by_ωB97M-V_kJ_per_mol": 85.8, "log10_of_the_rate_per_second_with_1_mol_per_L_of_etchant": {"ωB97M-V": -2.2, "PBE0-D3(BJ)": -2.0, "r²SCAN-D4": -1.4, "LC-ωPBE-D3(BJ)": -2.8, "CCSD(T)": -5.0, "ωB97M-V in C-PCM": -4.6}, "log10_of_the_dilute_rate_constant_from_the_separate_reactants_by_ωB97M-V_L_per_mol_s": -2.2}, {"celsius": 80, "barrier_by_ωB97M-V_kJ_per_mol": 94.8, "log10_of_the_rate_per_second_with_1_mol_per_L_of_etchant": {"ωB97M-V": -1.2, "PBE0-D3(BJ)": -0.9, "r²SCAN-D4": -0.4, "LC-ωPBE-D3(BJ)": -1.6, "CCSD(T)": -3.5, "ωB97M-V in C-PCM": -3.0}}], "net_reaction": {"about": "That bond's reaction with the neutral reagent, between separate molecules in the continuum with no explicit water, each at 1 mol/L but for water, which is pure. Against eight measured equilibria, ωB97M-V's net reactions are 28 kJ/mol (109%) too favourable for the four in which HF replaces a borate's OH, and 6 (47%) off on average for the rest. Against the NBS tables (Wagman et al., J. Phys. Chem. Ref. Data 11, Suppl. 2, 1982), ωB97M-V in SMD hydrates a lone HF 14 kJ/mol (43%) too weakly, and a water 4 kJ/mol (16%) too strongly, which by itself makes the side with HF too high.", "smiles": "F + [SiH3][SiH2][SiH3] >> F[SiH]([SiH3])[SiH3] + [H][H]", "free_energy_at_25_C_kJ_per_mol": {"ωB97M-V": -73.3, "PBE0-D3(BJ)": -63.7, "r²SCAN-D4": -78.0, "LC-ωPBE-D3(BJ)": -67.9, "CCSD(T)": -70.8, "ωB97M-V in C-PCM": -77.9}, "energy_without_thermal_terms_by_ωB97M-V_kJ_per_mol": -69.1}, "starts_in_the_search": 8706, "series": ["Si–H, with H or SiH₃ on the centre, in which what changes is the number of SiH₃ groups on the centre", "MH–H with two M′H₃ groups, in which what changes is the elements M and M′", "SiH(SiH₃)₂–H with each etchant"], "structures_ang": {"the separate cluster": ["Si 0.111 -1.782 0.814", "Si -0.860 0.305 0.353", "Si 0.521 1.559 -1.073", "H 0.327 -2.533 -0.451", "H 1.427 -1.596 1.481", "H -0.759 -2.597 1.703", "H -2.189 0.105 -0.289", "H -1.071 1.049 1.626", "H -0.070 2.893 -1.359", "H 0.709 0.839 -2.360", "H 1.854 1.757 -0.445"], "the reactants' complex": ["Si -0.261 2.313 -1.364", "Si -1.576 0.990 0.060", "Si -0.938 1.304 2.297", "H -3.006 1.377 -0.099", "F -0.353 -2.992 -1.356", "O 2.099 -0.614 0.264", "O 0.380 -2.498 1.306", "O 0.981 -1.119 -2.107", "H 1.184 2.089 -1.104", "H -0.560 3.750 -1.119", "H -0.540 2.016 -2.794", "H -1.449 -0.445 -0.302", "H -1.673 0.383 3.205", "H -1.217 2.704 2.717", "H 0.520 1.052 2.452", "H 1.666 -1.382 -2.742", "H 1.957 0.273 0.629", "H 1.491 -1.208 0.768", "H -0.009 -2.748 0.443", "H -0.370 -2.189 1.837", "H 0.208 -2.216 -1.715", "H 1.465 -0.841 -1.277"], "saddle 1": ["Si 0.497 -0.057 -3.355", "Si 0.152 0.038 -1.042", "Si 2.335 -0.908 -0.480", "H 0.433 1.301 -0.305", "F -1.644 0.812 -1.324", "O -1.691 -0.194 2.472", "O 0.794 0.448 2.817", "O -2.716 1.339 0.893", "H 0.833 -1.455 -3.752", "H -0.632 0.387 -4.221", "H 1.679 0.780 -3.712", "H -0.573 -1.069 -0.357", "H 2.569 -2.334 -0.882", "H 2.543 -0.932 1.015", "H 3.544 -0.175 -0.982", "H 1.086 0.272 3.727", "H -2.182 0.519 1.724", "H -0.706 0.039 2.593", "H -1.725 -1.093 2.103", "H 1.414 -0.049 2.253", "H -3.673 1.185 0.846", "H -2.338 1.145 -0.030"], "intermediate 1": ["Si 2.490 2.218 -0.240", "Si 0.713 0.710 -0.021", "Si -0.497 1.590 -1.964", "H 0.813 -0.643 -0.639", "F 1.550 -0.097 1.537", "O 0.206 -2.075 2.405", "O -2.837 -0.892 -0.105", "O -1.224 -2.786 0.549", "H 3.118 2.055 -1.584", "H 1.971 3.615 -0.184", "H 3.585 2.119 0.767", "H -0.422 1.026 0.893", "H -0.944 3.021 -1.898", "H 0.187 1.479 -3.296", "H -1.788 0.838 -2.182", "H 0.783 -1.306 2.099", "H 0.810 -2.789 2.665", "H -0.564 -2.471 1.379", "H -2.924 -0.251 0.620", "H -2.519 -0.367 -0.862", "H -1.844 -2.012 0.282", "H -0.665 -2.983 -0.224"], "saddle 2": ["Si 1.294 2.809 0.862", "Si 0.261 1.468 -0.750", "Si -2.064 1.248 -0.639", "H 0.093 0.440 0.747", "F 0.417 2.478 -2.142", "O 2.129 -2.412 -0.959", "O -1.827 -2.925 0.397", "O 0.459 -1.764 0.966", "H 1.762 4.141 0.377", "H 2.483 2.116 1.437", "H 0.345 3.059 1.983", "H 1.037 0.332 -1.313", "H -2.547 1.701 0.695", "H -2.466 -0.180 -0.788", "H -2.826 2.017 -1.667", "H 2.153 -1.648 -1.559", "H 3.043 -2.510 -0.646", "H -2.398 -2.267 -0.035", "H -0.420 -2.219 0.763", "H -2.321 -3.201 1.186", "H 1.111 -2.030 0.241", "H 0.281 -0.652 0.844"], "the products' complex": ["Si 1.414 -1.059 -0.409", "Si -0.444 0.221 -1.057", "Si -2.522 -0.870 -1.051", "H -0.265 -2.619 -3.085", "F -0.159 0.587 -2.663", "O 0.686 1.482 2.842", "O 2.090 2.804 0.862", "O -0.943 -0.190 1.458", "H 2.311 -1.314 -1.570", "H 0.976 -2.372 0.132", "H 2.207 -0.361 0.637", "H -0.481 1.571 -0.446", "H -2.424 -2.176 -0.348", "H -2.987 -1.130 -2.442", "H -3.555 -0.044 -0.372", "H 1.187 1.988 2.157", "H -0.365 0.403 2.004", "H 0.210 2.152 3.355", "H 2.773 2.192 0.543", "H 1.492 2.910 0.105", "H -0.346 -3.102 -2.502", "H -0.854 -1.072 1.851"]}, "run_times": ["search by a learned potential (OrbMol-v2) plus a model of solvation, 4 runs (11 to 22 atoms): 21 to 1,566 s each on 16 vCPUs (AMD EPYC).", "convergence of saddles, with the descents to their ends, by B3LYP-D4 in C-PCM water, in PySCF, 3 runs (22 atoms): 248 to 835 s each on 8 vCPUs (AMD EPYC, Intel Xeon).", "relaxation of the lowest candidates by B3LYP-D4 in C-PCM water, in PySCF, 4 runs (22 atoms): 54 to 290 s each on 8 vCPUs (AMD EPYC).", "vibrations by B3LYP-D4 in C-PCM water, in PySCF, 5 runs (22 atoms): 275 to 411 s each on 16 vCPUs (AMD EPYC, Intel Xeon).", "relaxation of the lowest candidates by B3LYP-D4 in C-PCM water, in PySCF, 5 runs (2 to 11 atoms): 12 to 117 s each on 4 vCPUs (AMD EPYC).", "vibrations by B3LYP-D4 in C-PCM water, in PySCF, 5 runs (2 to 11 atoms): 4 to 182 s each on 4 vCPUs (AMD EPYC).", "search by a learned potential (OrbMol-v2) plus a model of solvation, 2 runs (2 atoms): 11 to 13 s each on 4 vCPUs (AMD EPYC).", "def2-TZVPD single points in PySCF, in four functionals in SMD water, and in ωB97M-V also in C-PCM and a vacuum, 10 runs (2 to 22 atoms): 5 to 470 s each on 4 vCPUs (AMD EPYC, Intel Xeon)."]}